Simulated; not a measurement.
{"formula": "NaHg6In", "space_group": "Cmmm", "property": "relaxed structure and formation energy", "method": {"name": "r²SCAN", "program": "dft", "known_error": "On alloys and other crystals with few anions or none in our tests, it missed measured formation enthalpies by 0.05 eV per atom and volumes by 1.5% on average. Its competing phases and elements may have used any of our builds. Put on one zero, their energies agreed within 0.13 meV per atom in nine of ten, but about one magnetic run in fifty ended in another state."}, "notes": ["The values with spin–orbit coupling rest on a further run, with no atom moved. All the others leave it out.", "The hull is built from a list of measured and predicted phases of these elements, in the same method. Most of those were relaxed by a learned potential and then loosely by DFT, which in a few left the potential's cell as it was.", "The states at the Fermi level are averaged over about 0.1 eV.", "A label such as Hg1 counts that element's sites, in the structure's order.", "Our list of phases has no other structure of this formula, so none was compared."], "structure": {"cell": {"a": 8.987, "b": 9.67, "c": 4.649}, "sites": [["Na", "2a", 0, 0, 0], ["Hg", "4e", 0.25, 0.25, 0], ["Hg", "4h", 0.2515, 0, 0.5], ["Hg", "4j", 0, 0.2379, 0.5], ["In", "2b", 0.5, 0, 0]], "relaxed_in": "r²SCAN", "before_relaxation": {"source": "a calculated one from the Alexandria database", "space_group": "Cmmm", "cell": {"a": 9.311, "b": 9.952, "c": 4.477}, "sites": [["Na", "2a", 0, 0, 0], ["Hg", "4e", 0.25, 0.25, 0], ["Hg", "4h", 0.25, 0, 0.5], ["Hg", "4j", 0, 0.2415, 0.5], ["In", "2b", 0.5, 0, 0]]}}, "values": {"formation_energy_eV_per_atom": -0.105, "energy_above_hull_meV_per_atom": 14, "cohesive_energy_eV_per_atom": 0.89, "band_gap_eV": 0.0, "states_at_fermi_level_per_eV_per_atom": 0.28, "unenhanced_sommerfeld_coefficient_mJ_per_K2_per_mol_of_atoms": 0.67, "density_g_per_cm3": 11.03, "volume_Å3_per_atom": 25.25, "magnetic_order": "none", "formation_energy_with_spin_orbit_eV_per_atom": -0.103, "band_gap_with_spin_orbit_eV": 0.0, "states_at_fermi_level_with_spin_orbit_per_eV_per_atom": 0.29, "dimensions_of_bonding": 3, "is_polar": false, "nearest_neighbours_Å": {"Hg–Hg": 3.22, "Hg–In": 3.22, "Na–Hg": 3.24}, "neighbours": {"Na": "12 Hg (4 at 3.24, 4 at 3.27 and 4 at 3.30 Å) [cuboctahedron]", "Hg1": "8 Hg (4 at 3.23 and 4 at 3.35 Å), 2 Na at 3.30 Å and 2 In at 3.30 Å [cuboctahedron]", "Hg2": "2 In at 3.22 Å, 8 Hg (2 at 3.22, 4 at 3.35 and 2 at 3.38 Å) and 2 Na at 3.24 Å [cuboctahedron]", "Hg3": "8 Hg (2 at 3.22, 4 at 3.23 and 2 at 3.38 Å), 2 Na at 3.27 Å and 2 In at 3.44 Å [cuboctahedron]", "In": "12 Hg (4 at 3.22, 4 at 3.30 and 4 at 3.44 Å) [cuboctahedron]"}, "lowest_mixture_of_other_formulas": [{"formula": "NaHg4", "space_group": "C2/m", "share_of_atoms": 0.469, "formation_energy_eV_per_atom": -0.179, "structure_is_from": "Alexandria"}, {"formula": "NaHg8", "space_group": "I4/mmm", "share_of_atoms": 0.281, "formation_energy_eV_per_atom": -0.106, "structure_is_from": "Alexandria"}, {"formula": "HgIn", "space_group": "R-3m", "share_of_atoms": 0.25, "formation_energy_eV_per_atom": -0.021, "structure_is_from": "the Materials Project"}], "energy_above_that_mixture_meV_per_atom": 14}, "notes_on_the_results": {"notes": ["DFT reaches this structure both by itself and after a learned potential has taken the relaxation's first steps. No distortion of lower symmetry was looked for, except any that an order of spins or orbitals brings, so the crystal may be unstable against one.", "The formation energy is relative to bcc Na, solid Hg and tetragonal In.", "No lower state came from starting with parallel spins."]}, "run_times": {"relaxation_and_ground_state": ["The learned potential PET-MAD, first guess at the structure, which DFT may not use (8 atoms): 11 s on 4 vCPUs (AMD EPYC).", "r²SCAN single point, 6 runs (8 atoms): from 10 s (168 k-points, light settings) to 20 s (432 k-points) on 4 vCPUs (Intel Xeon), summing to 91 s.", "r²SCAN relaxation, 4 runs (8 atoms): from 9 s (432 k-points, 6 steps) to 17 s (192 k-points, 9 steps) on 16 vCPUs, summing to 55 s.", "r²SCAN relaxation (8 atoms, 72 k-points, 6 steps): 18 s on 4 vCPUs (Intel Xeon).", "r²SCAN single point with band energies (8 atoms, 216 k-points, bands at 185 k-points): 12 s on 16 vCPUs (Intel Xeon).", "r²SCAN single point with density of states (8 atoms, 147 k-points, 1,176-point k-mesh for the density of states): 12 s on 16 vCPUs (Intel Xeon).", "r²SCAN+SOC single point with density of states (8 atoms, 147 k-points, 1,176-point k-mesh for the density of states): 35 s on 16 vCPUs (Intel Xeon).", "Together these used 38 vCPU-minutes."]}}